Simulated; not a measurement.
{"formula": "TiRhPdSn", "space_group": "I-4m2", "property": "magnetic ordering temperature, exchange couplings and magnons", "method": {"name": "r²SCAN linear response, with a classical Monte Carlo", "program": "The DFT code and UppASD 6.0.2"}, "notes": ["The spins are turned slightly, with all the electrons free to relax, and the energy is mapped on E = −Σ J e·e over pairs of unit vectors, so a positive J favours parallel spins.", "The Curie–Weiss temperature is much rougher than an ordering temperature, and can have the wrong sign where couplings compete.", "A coupling's neighbours are the number of such pairs that an atom of its first site has, on average.", "The values leave out spin–orbit coupling.", "The remaining notes are on the crystal's structure and ground state.", "r²SCAN can give a metal moments that are too large, or that the real one lacks, and can choose the wrong order."], "caution": "Some of these results are doubtful; see the notes after them.", "structure": {"cell": {"a": 4.141, "c": 7.454}, "sites": [["Ti", "2a", 0, 0, 0], ["Rh", "2c", 0, 0.5, 0.25], ["Pd", "2d", 0, 0.5, 0.75], ["Sn", "2b", 0, 0, 0.5]], "relaxed_in": "r²SCAN", "starting_structure": "a calculated one from the Alexandria database"}, "values": {"curie_temperature_K": 111, "mean_field_temperature_K": 117, "curie_weiss_temperature_K": 117, "model_keeps_the_order": true, "magnon_bandwidth_meV": 81, "mean_spins_with_what_they_induce_μB": {"Ti": 0.9}, "chief_couplings": [{"pair": "Ti–Ti", "distance_Å": 4.14, "neighbours": 4, "J_meV": 0.26}, {"pair": "Ti–Ti", "distance_Å": 4.74, "neighbours": 8, "J_meV": 0.86}, {"pair": "Ti–Ti", "distance_Å": 5.86, "neighbours": 4, "J_meV": 1.37}, {"pair": "Ti–Ti", "distance_Å": 7.45, "neighbours": 2, "J_meV": -0.31}, {"pair": "Ti–Ti", "distance_Å": 7.53, "neighbours": 16, "J_meV": 0.41}, {"pair": "Ti–Ti", "distance_Å": 8.53, "neighbours": 8, "J_meV": 0.13}, {"pair": "Ti–Ti", "distance_Å": 9.26, "neighbours": 8, "J_meV": 0.31}]}, "ground_state": {"method": "r²SCAN", "program": "dft", "energy_above_hull_meV_per_atom": 46, "magnetic_order": "ferromagnetic"}, "notes_on_the_results": {"notes": ["In this calculation it is a metal. The moments on Rh (0.27 μB) and Pd (0.17 μB) count as induced, and not as spins. Induced moments are by Hirshfeld's partitioning.", "All of one atom's couplings add up to: Ti +30.4 meV. The model fades them out between 12 and 24 Å, and each sum is of the faded ones, though the chief couplings are given whole.", "In the model this order is stable against every small turn, so no spiral, canting or other order lies lower.", "Moments this small change their size as they turn, which the model leaves out, so the temperatures may be wrong by a factor of two or more.", "The magnons are from linear spin-wave theory without anisotropy, and the stiffness D of ħω = Dq² is 693 meV Å², the geometric mean of three principal values that run from 400 to 910. That is an exchange stiffness A of 3.9 pJ/m. But the long waves depend too much on distant couplings for that to be given as a value. The higher magnons would be broadened by the electrons' spin flips. The model holds these small moments at a fixed size, so its magnons may be far off.", "The response is on a k-mesh of 1,728 points, with a smearing of 0.1 eV.", "A metal's distant couplings converge slowly. In our test on 142 metals of up to 16 atoms, by the force theorem, a k-mesh 1.5 times as fine, with the couplings faded out by 36 Å, changed the mean-field temperature by a median 1%. It changed those stiffnesses and magnon speeds that we would give as values by a median 3%, and one in ten by over 14%, and it reversed the order's stability against small turns in 9 of the metals."]}, "run_times": {"this_property": ["r²SCAN single point (4 atoms, 245 k-points, spin-polarised, light settings): 6 s on 4 vCPUs (AMD EPYC).", "r²SCAN single point with exchange couplings (4 atoms, 12×12×12 k-mesh, spin-polarised): 5.5 min on 4 vCPUs (Intel Xeon).", "UppASD, classical Heisenberg Monte Carlo temperature scan with the model's ground state and spin waves (1 spin and 465 couplings per cell, supercells of some thousands of spins): 5.8 min on 2 vCPUs (AMD EPYC).", "Together these used 34 vCPU-minutes."]}}